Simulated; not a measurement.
{"material": "amorphous Zr₇₈Si₂₂", "nominal_atomic_percent": {"Si": 22.0, "Zr": 78.0}, "how_its_cells_were_made": "The learned potential PET-MAD-S 1.6 cooled 6 melts of about 100 atoms (starting temperature 2200 to 2700 K) at 24 to 30 K/ps, with its pressure corrected to DFT's, to 45% of their starting temperature, and then to 300 K in a few ps. VASP, in r²SCAN at one k-point, without spin, then relaxed each glass's atoms and volume at 0 K. So fast a quench leaves more disorder than a real glass has, and the composition may really crystallise or unmix.", "cell": "Number 4 of 6. One cell's values scatter about the glass's.", "atoms_in_the_cell": {"Si": 22, "Zr": 78}, "structure": {"method": "A learned potential's quench, relaxed in r²SCAN by VASP.", "cubic_cell_side_angstrom": 12.844, "positions_angstrom": {"Si": [[1.46, 4.02, 7.76], [12.05, 10.14, 1.0], [3.15, 5.73, 12.44], [1.85, 3.32, 12.04], [8.08, 4.31, 1.37], [3.62, 9.62, 2.2], [0.94, 12.28, 9.2], [9.61, 8.74, 7.91], [4.6, 0.98, 7.97], [5.97, 8.9, 12.11], [4.05, 6.35, 3.81], [8.9, 4.86, 7.64], [8.27, 9.87, 0.09], [7.64, 8.38, 4.12], [6.29, 1.28, 0.14], [10.14, 2.95, 10.63], [5.58, 4.84, 8.74], [8.62, 6.82, 11.01], [11.2, 8.07, 4.16], [0.21, 8.14, 10.69], [11.99, 4.72, 1.67], [6.33, 3.27, 5.11]], "Zr": [[6.95, 11.17, 4.47], [10.15, 11.45, 11.97], [3.68, 12.13, 9.92], [7.06, 9.08, 6.87], [5.33, 4.03, 0.49], [9.69, 6.12, 2.82], [7.41, 6.92, 8.59], [11.77, 4.77, 6.95], [3.71, 1.06, 12.61], [3.01, 7.94, 10.88], [12.84, 1.68, 7.54], [5.65, 6.36, 11.06], [6.39, 9.6, 1.92], [12.43, 5.57, 4.3], [10.27, 12.59, 4.17], [9.31, 6.93, 5.89], [7.88, 4.27, 10.33], [1.53, 3.05, 5.11], [1.73, 8.08, 3.61], [8.97, 3.94, 5.05], [11.63, 0.01, 1.46], [8.8, 2.07, 12.79], [0.85, 2.51, 1.99], [1.56, 8.35, 0.51], [5.0, 0.87, 5.24], [2.36, 1.94, 9.49], [11.45, 0.58, 10.08], [12.11, 7.4, 1.75], [10.7, 6.56, 9.32], [2.4, 5.93, 5.87], [8.32, 9.49, 10.22], [9.98, 2.38, 7.95], [11.92, 2.7, 12.62], [4.81, 8.7, 4.61], [10.68, 8.39, 12.14], [8.16, 12.35, 1.66], [0.38, 5.72, 12.02], [3.1, 1.09, 2.97], [11.55, 9.99, 9.34], [4.52, 10.92, 6.92], [12.49, 10.42, 3.77], [0.54, 10.71, 11.54], [4.02, 3.44, 6.98], [6.68, 5.7, 3.25], [6.14, 5.83, 6.07], [6.35, 11.67, 11.84], [10.13, 5.09, 12.52], [3.67, 10.49, 12.48], [4.55, 7.26, 1.26], [12.62, 3.8, 9.85], [9.55, 11.92, 8.01], [12.21, 11.67, 6.73], [3.0, 11.21, 4.31], [5.41, 2.34, 10.34], [1.03, 0.66, 12.0], [1.68, 11.6, 1.57], [1.92, 9.4, 6.14], [0.97, 6.64, 8.6], [1.89, 5.43, 2.09], [7.72, 7.07, 0.67], [10.18, 2.69, 2.41], [6.79, 2.17, 2.69], [6.99, 2.67, 7.67], [9.71, 10.05, 5.48], [8.27, 0.81, 10.2], [6.7, 12.09, 8.15], [5.06, 12.21, 2.06], [9.68, 9.62, 2.35], [12.12, 8.16, 6.69], [11.47, 2.49, 4.98], [3.06, 4.77, 9.89], [0.41, 0.33, 4.2], [5.35, 9.53, 9.54], [1.9, 9.74, 8.83], [4.14, 3.76, 3.6], [2.3, 12.84, 6.79], [4.21, 7.26, 7.98], [8.07, 0.96, 5.49]]}}, "density": {"method": "The volume that VASP's r²SCAN gave after the learned potential's quench.", "known_error": "Against 31 measured amorphous metals it was 3% high on average, and its root-mean-square error in a change was 9%.", "g_per_cm3": 6.06}, "resistivity": {"method": "Calculated by the Kubo–Greenwood formula, in r²SCAN without spin, by our plane-wave PAW DFT code, at 500 eV on a shifted 3×3×3 mesh. The formula's delta function is broadened to a half-width of 0.1 eV at 1/e of its height. The conductivity is averaged over the axes. The structure is VASP's relaxed one, with no thermal motion, so the temperature enters only by the Fermi function. Spin–orbit coupling, localisation beyond the cell, and a real sample's impurities, voids and surfaces are left out.", "known_error": "It narrowly missed our bar on 93 measured amorphous metals with under 40% of Mn, Fe and Co. It was about 10% low on average, and the root-mean-square error of the logarithm was 26% (32% among films), against 53% for one constant. By a split made afterwards, the 71 that are based on transition metals give 21% against 28%, with 83% of clearly different pairs in the right order, where our bar is 85%. All ten that measure over 300 µΩ cm came out at 0.4 to 0.7 of that. Only one of the 93 held nitrogen, and none was a boride or phosphide of an early transition metal.", "at_300_k_microohm_cm": 181.0, "at_other_broadenings_microohm_cm": {"0.05 eV": 176.0, "0.2 eV": 182.0, "0.4 eV": 175.0}, "notes_on_the_results": {"cautions": ["Among the checked alloys that were calculated at 100 to 200 µΩ cm, one constant did as well as this method (22%), so a small difference from another such alloy may not be real."]}}, "density_of_states": {"method": "Our sums over the same levels, in r²SCAN without spin, by our plane-wave PAW DFT code, each broadened by exp(−x²/s²) with s = 0.15 eV, and counting both spins.", "known_error": "It wasn't checked against measurements. A measured Sommerfeld coefficient is larger than the bare one, by the electrons' coupling to vibrations and spins.", "at_the_fermi_level_per_ev_and_atom": 0.9}, "run_times": ["r²SCAN ground state and Kubo–Greenwood sums in our DFT code (100 atoms): 259 s on 16 vCPUs (AMD EPYC)."]}